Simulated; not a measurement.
{"formula": "KSb", "space_group": "P2_1/c", "property": "an insulator's quasiparticle gap, as photoemission measures it", "method": {"name": "G₀W₀, starting from the crystal as relaxed in r²SCAN+rVV10", "program": "dft", "settings": {"start": "HSE06"}, "as_run": ["G₀W₀ from HSE06, by the DFT code, on the structure that r²SCAN+rVV10 relaxed in the DFT code, with the screening's full dependence on frequency and without spin–orbit coupling or phonons."], "by_quantity": ["band gap, least direct gap: G₀W₀ from HSE06"], "in_general": "One step of many-body perturbation theory corrects a starting functional's band edges for screened exchange and correlation. Excitons, phonons and spin–orbit coupling, which usually lower absorption edges, are left out. Started from r²SCAN it averaged 0.1 eV above 24 simple solids' measured gaps, and started from HSE06 0.3, scattering by 0.2. From r²SCAN, shallow filled d levels left gaps too narrow, by 1.4 eV in CuCl and 0.5 in ZnO, probably partly because our basis is incomplete. The DFT code calculates the quasiparticle levels. Our own scripts extrapolate them in plane waves and k-points, interpolate the corrections onto the crystal's denser bands, and for heavy atoms may estimate spin–orbit coupling from its effect in r²SCAN."}, "notes": ["G₀W₀ from HSE06, by the DFT code, on the structure that r²SCAN+rVV10 relaxed in the DFT code, with the screening's full dependence on frequency and without spin–orbit coupling or phonons."], "caution": "Some of these results are doubtful; see the notes after them.", "structure": {"cell": {"a": 7.149, "b": 6.932, "c": 13.352, "beta": 115.02}, "sites": [["K", "4e", 0.2205, 0.0992, 0.3313], ["K", "4e", 0.2403, 0.6675, 0.5325], ["Sb", "4e", 0.3175, 0.1677, 0.6217], ["Sb", "4e", 0.3207, 0.5995, 0.2869]], "relaxed_in": "r²SCAN+rVV10", "starting_structure": "a measured one from the Crystallography Open Database"}, "values": {"band_gap_by_G₀W₀_from_HSE06_in_eV": 1.62, "least_direct_gap_by_G₀W₀_from_HSE06_in_eV": 1.65, "excess_of_the_least_direct_gap_over_the_band_gap_by_G₀W₀_from_HSE06_in_eV": 0.03}, "notes_on_the_results": {"notes": ["Band gap by G₀W₀: 1.62 eV, indirect, from a point near k = (0.12, 0, 0.25) to a point near k = (0.25, 0, −0.06). At their nearest, the two edges' k-points lie 0.15 Å⁻¹ apart. The least direct gap is 1.65 eV, at a point near k = (0.23, 0, −0.01). Here k is in the reciprocal axes of the conventional cell.", "In HSE06, G₀W₀'s two edge states lie 1.23 eV apart. With bare exact exchange in place of HSE06's exchange and correlation they would lie 5.6 eV apart, so screening takes back 4.0 eV. The quasiparticles' weights Z are 0.75 at the top and 0.77 at the bottom.", "Convergence: 8 k-points, with the screening and the empty bands cut off at 100 eV, give an unconverged 1.63 eV. Extrapolating the mesh, from 4 and 8 points, changes that by 0.00 eV. Extrapolating the basis, by runs with harder PAW files and cutoffs of up to 260 eV on a coarser mesh, from r²SCAN, and by a remainder that is fitted to higher cutoffs in small cells, changes it by −0.01 eV. An edge lies between the mesh's points, where the correction is interpolated. The numerical error is about ±0.06 eV, mostly from the basis.", "Spin–orbit coupling narrows r²SCAN's gap by 0.03 eV."], "on_the_method": {"caveats": ["An edge lies between the mesh's points, where the correction is interpolated. The numerical error is about ±0.06 eV, mostly from the basis."], "uncertainty_of_the_calculation": {"band gap": "0.06 eV"}}}, "run_times": {"this_calculation": ["G₀W₀@HSE06 quasiparticle energies with their ground state, 2 runs (16 atoms, 1,457 bands, 100 eV screening cutoff): 53 s (4 k-points) and 1.9 min (8 k-points) on 16 vCPUs.", "G₀W₀@r²SCAN quasiparticle energies with their ground state, 2 runs (16 atoms, 2 k-points): 70 s (1,457 bands, 100 eV screening cutoff) and 2.1 min (1,585 bands, 105 eV screening cutoff) on 4 vCPUs (Intel Xeon).", "G₀W₀@r²SCAN quasiparticle energies with their ground state (16 atoms, 2 k-points, 3,005 bands, 165 eV screening cutoff): 42 s on 16 vCPUs (AMD EPYC).", "G₀W₀@r²SCAN quasiparticle energies with their ground state (16 atoms, 2 k-points, 5,828 bands, 260 eV screening cutoff): 2.9 min on 60 vCPUs (AMD EPYC).", "r²SCAN+rVV10 single point with band energies (16 atoms, 48 k-points, bands at 1 k-point): 7 s on 16 vCPUs (AMD EPYC).", "r²SCAN single point (16 atoms, 18 k-points): 23 s on 4 vCPUs (Intel Xeon).", "r²SCAN single point (16 atoms, 72 k-points): 11 s on 16 vCPUs (AMD EPYC).", "r²SCAN single point with band energies, 4 runs (16 atoms, 48 k-points): from 7 s (bands at 33 k-points) to 18 s (bands at 91 k-points) on 16 vCPUs (AMD EPYC), summing to 42 s.", "r²SCAN+SOC single point with band energies (16 atoms, 36 k-points, with a search for the band edges over many further k-points): 25 s on 16 vCPUs (AMD EPYC).", "Together these used 4.5 vCPU-hours."]}}